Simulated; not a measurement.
{"material": "amorphous Si₀.₈Y₀.₂O₁.₆₃N₀.₁₈ on GaN", "family": "amorphous insulators on GaN and silicon carbide", "design": {"channel": "GaN", "host": "Si", "guest": "Y", "share": 0.2, "nitrogen": 0.1}, "what": "one cell of amorphous Si₀.₈Y₀.₂O₁.₆₃N₀.₁₈", "formula": "Y8N8O64Si32", "method": "Quenched from the melt with the learned potential PET-MAD, which also gave the vibrations, and relaxed with its cell in r²SCAN (our DFT code). The gap with vibrations is from one snapshot, so its difference from the gap at rest is noisy. A gap is at Γ. It passes over one filled level for every 20 anions, and up to as many empty ones that are spread over fewer than ten atoms. The optical permittivity is from r²SCAN in VASP.", "check_against_measurements": {"summary": "Barriers for holes were compared with 18 photoemission values from three groups, mostly of simple oxides on GaN. A change of insulator within one group's values was 0.63 eV off, against 1.03 eV for predicting no change, but among the metal oxides alone it was hardly better than predicting no change. Barriers for electrons failed the same check (1.6 eV off, no better than no change), and oxynitrides, the interface's own dipole and the other properties are unchecked.", "properties": {"barrier for holes": {"bar": "missed, with an error in a change of 0.63 eV, where 0.5 was allowed and predicting no change gives 1.03", "least_change_taken_as_resolved": "0.65 eV"}}, "failed": {"barrier for electrons": "an error in a change of 1.63 eV, against a bar of 0.50 and 1.60 for predicting no change"}}, "known_limit": "Against 12 measured cases on GaN and SiC, ten of this method's conduction edges were within about 0.8 eV, as often high as low. MgO's was about 3 eV too low, and that of an oxide of Al and Ti 1.5 eV too high. So a change in the barrier for electrons between insulators was no better than predicting none.", "caveats": ["By our own rule, a cell is partly crystallised if its cations' strongest Bragg peak is over half a perfect crystal's. Glassy ones have 0.15 to 0.4 of it, and some lie between.", "The hybrid's gaps of these glasses can miss those of real films by about 2 eV either way. Silica's is 9.9 eV against a measured 8.9 (Afanas'ev and Stesmans, 2000), and MgO's barriers on GaN are 2.3 eV for holes and 0.1 for electrons, against a measured 1.2 and 2.8 (Supardan and colleagues, 2019)."], "quench_ps": 13.8, "partly_crystallised": false, "density_g_cm3": 2.66, "optical_permittivity_zz": 2.487, "gap_ev": {"r2scan": 5.131, "hse06": 6.331, "dielectric_dependent_pbe0": 8.116, "dielectric_dependent_pbe0_with_vibrations": 8.139}, "cations": {"Si": {"anions_around": 4.0, "median_bond_angstrom": 1.633}, "Y": {"anions_around": 6.375, "median_bond_angstrom": 2.311}}, "largest_force_left_ev_angstrom": 0.047, "structure_from_learned_potential": {"lattice_angstrom": [[11.899, 0.0, 0.0], [0.0, 11.899, 0.0], [0.0, 0.0, 11.899]], "sites_fractional": [["O", 0.2952, 0.3291, 0.1277], ["O", 0.2758, 0.2483, 0.9255], ["O", 0.74, 0.6551, 0.953], ["O", 0.279, 0.67, 0.8452], ["Si", 0.4042, 0.2069, 0.4053], ["Si", 0.6857, 0.1165, 0.5995], ["Si", 0.1074, 0.4487, 0.7108], ["Si", 0.8031, 0.4485, 0.3663], ["O", 0.4114, 0.092, 0.8492], ["O", 0.9997, 0.5085, 0.6526], ["N", 0.2154, 0.5049, 0.0033], ["Si", 0.4867, 0.2758, 0.6312], ["O", 0.5648, 0.0114, 0.9929], ["O", 0.6064, 0.8202, 0.8843], ["O", 0.8627, 0.6767, 0.7648], ["Y", 0.0141, 0.9499, 0.8871], ["Si", 0.3939, 0.9524, 0.4043], ["O", 0.0809, 0.9149, 0.3118], ["N", 0.9261, 0.7803, 0.9691], ["Si", 0.7341, 0.8889, 0.2228], ["O", 0.0202, 0.1079, 0.9715], ["Si", 0.6549, 0.9146, 0.9722], ["O", 0.481, 0.3195, 0.3714], ["Si", 0.7526, 0.6613, 0.6832], ["O", 0.6285, 0.5864, 0.1609], ["O", 0.2675, 0.5151, 0.2311], ["Si", 0.1732, 0.5903, 0.291], ["O", 0.8657, 0.4141, 0.25], ["O", 0.4355, 0.4909, 0.0954], ["O", 0.1164, 0.1456, 0.5319], ["O", 0.0063, 0.4211, 0.0644], ["O", 0.1457, 0.3454, 0.6283], ["O", 0.7229, 0.7501, 0.5874], ["Si", 0.8813, 0.4602, 0.6045], ["O", 0.333, 0.8838, 0.3034], ["O", 0.7772, 0.5432, 0.617], ["N", 0.0543, 0.5955, 0.9006], ["O", 0.512, 0.5432, 0.422], ["O", 0.8564, 0.3541, 0.6861], ["Si", 0.4341, 0.0411, 0.9768], ["Si", 0.8756, 0.2241, 0.7067], ["Si", 0.5563, 0.4141, 0.4352], ["O", 0.3545, 0.9382, 0.001], ["Y", 0.6088, 0.7266, 0.4507], ["O", 0.4201, 0.2884, 0.7489], ["N", 0.4561, 0.0797, 0.368], ["O", 0.6412, 0.6397, 0.7606], ["O", 0.6563, 0.0701, 0.4797], ["Si", 0.7804, 0.0356, 0.7925], ["O", 0.509, 0.3989, 0.5701], ["Si", 0.3046, 0.4621, 0.1102], ["Si", 0.2816, 0.6545, 0.7111], ["Y", 0.3103, 0.8278, 0.1307], ["O", 0.0492, 0.8467, 0.5553], ["O", 0.2138, 0.5335, 0.6875], ["O", 0.0074, 0.0903, 0.204], ["O", 0.2799, 0.2278, 0.3647], ["Si", 0.1903, 0.6369, 0.9459], ["Si", 0.9969, 0.4247, 0.205], ["O", 0.1156, 0.9647, 0.7232], ["Y", 0.1894, 0.8185, 0.4228], ["Si", 0.8044, 0.7429, 0.034], ["O", 0.8903, 0.43, 0.4713], ["Si", 0.9619, 0.6978, 0.8567], ["O", 0.3042, 0.9377, 0.5026], ["O", 0.2088, 0.5977, 0.4242], ["O", 0.4089, 0.1452, 0.064], ["Y", 0.1118, 0.1807, 0.3423], ["O", 0.6108, 0.2227, 0.6386], ["N", 0.6648, 0.0042, 0.2586], ["O", 0.219, 0.7598, 0.65], ["Si", 0.5895, 0.0185, 0.3699], ["Si", 0.5092, 0.6064, 0.0925], ["O", 0.0078, 0.1886, 0.7066], ["O", 0.8378, 0.6685, 0.1488], ["Si", 0.6238, 0.6843, 0.8873], ["O", 0.5273, 0.6217, 0.9564], ["O", 0.1722, 0.7217, 0.2557], ["O", 0.1796, 0.7354, 0.0341], ["Si", 0.3355, 0.1983, 0.8134], ["Si", 0.0777, 0.0714, 0.0861], ["Y", 0.0228, 0.7861, 0.1542], ["Si", 0.0817, 0.4646, 0.9578], ["Si", 0.9631, 0.9852, 0.2911], ["Si", 0.2935, 0.2149, 0.0582], ["O", 0.6863, 0.3865, 0.4067], ["O", 0.8093, 0.1709, 0.8115], ["O", 0.0489, 0.7779, 0.7844], ["O", 0.7613, 0.5764, 0.3456], ["Si", 0.1104, 0.8386, 0.6774], ["O", 0.9462, 0.0606, 0.4027], ["N", 0.7145, 0.8453, 0.08], ["Si", 0.7261, 0.6512, 0.2337], ["N", 0.6883, 0.7703, 0.2952], ["N", 0.8792, 0.8943, 0.2292], ["O", 0.4389, 0.7082, 0.1416], ["O", 0.087, 0.3939, 0.8362], ["Si", 0.1341, 0.21, 0.6483], ["O", 0.0995, 0.9365, 0.0715], ["O", 0.2343, 0.17, 0.7275], ["O", 0.0474, 0.5482, 0.2489], ["O", 0.405, 0.211, 0.5455], ["Y", 0.3432, 0.5109, 0.5164], ["O", 0.679, 0.026, 0.7013], ["O", 0.8209, 0.1563, 0.5967], ["Y", 0.9797, 0.0207, 0.5776], ["O", 0.5238, 0.8968, 0.4277], ["O", 0.3904, 0.6334, 0.6347], ["O", 0.193, 0.141, 0.1153], ["O", 0.8917, 0.9776, 0.742], ["O", 0.0663, 0.3299, 0.2658], ["O", 0.7606, 0.9795, 0.9117]]}, "structure_after_r2scan": {"lattice_angstrom": [[11.451, -0.1, 0.047], [-0.1, 12.923, 0.341], [0.047, 0.341, 11.595]], "sites_fractional": [["O", 0.3016, 0.3311, 0.1183], ["O", 0.2729, 0.2527, 0.919], ["O", 0.7328, 0.6913, 0.9549], ["O", 0.2897, 0.6604, 0.8505], ["Si", 0.3883, 0.181, 0.3847], ["Si", 0.6974, 0.1265, 0.5698], ["Si", 0.0989, 0.4518, 0.7216], ["Si", 0.7739, 0.466, 0.3679], ["O", 0.3742, 0.0801, 0.863], ["O", 0.9808, 0.486, 0.6586], ["N", 0.2139, 0.5122, 0.0165], ["Si", 0.4727, 0.2394, 0.6141], ["O", 0.5815, 0.0312, 0.9616], ["O", 0.5854, 0.8381, 0.8901], ["O", 0.8708, 0.6828, 0.7709], ["Y", 0.0472, 0.9367, 0.8876], ["Si", 0.3864, 0.9513, 0.411], ["O", 0.0981, 0.8795, 0.3101], ["N", 0.9383, 0.789, 0.97], ["Si", 0.7386, 0.8932, 0.2199], ["O", 0.0351, 0.079, 0.9691], ["Si", 0.6608, 0.9296, 0.9519], ["O", 0.4739, 0.2808, 0.3468], ["Si", 0.7577, 0.6715, 0.6882], ["O", 0.6251, 0.6048, 0.1607], ["O", 0.2572, 0.4941, 0.2429], ["Si", 0.1725, 0.5764, 0.2998], ["O", 0.8431, 0.4386, 0.2524], ["O", 0.4382, 0.4974, 0.1019], ["O", 0.104, 0.1898, 0.5316], ["O", 0.9903, 0.4341, 0.073], ["O", 0.1709, 0.3642, 0.6461], ["O", 0.7507, 0.7495, 0.5771], ["Si", 0.847, 0.4619, 0.621], ["O", 0.3565, 0.8493, 0.3371], ["O", 0.7605, 0.5532, 0.6473], ["N", 0.0522, 0.6039, 0.918], ["O", 0.4483, 0.4874, 0.3954], ["O", 0.8006, 0.3593, 0.6961], ["Si", 0.4441, 0.054, 0.9873], ["Si", 0.8525, 0.2445, 0.6917], ["Si", 0.5199, 0.383, 0.409], ["O", 0.3883, 0.955, 0.0532], ["Y", 0.6142, 0.7706, 0.4615], ["O", 0.4046, 0.2556, 0.7333], ["N", 0.44, 0.0651, 0.3451], ["O", 0.6345, 0.6821, 0.7585], ["O", 0.6518, 0.1068, 0.4444], ["Si", 0.8173, 0.0343, 0.7559], ["O", 0.49, 0.356, 0.5515], ["Si", 0.3048, 0.4571, 0.1188], ["Si", 0.2923, 0.6374, 0.7161], ["Y", 0.3149, 0.8272, 0.1453], ["O", 0.0754, 0.8407, 0.5673], ["O", 0.1931, 0.5458, 0.6979], ["O", 0.0314, 0.0637, 0.2106], ["O", 0.2596, 0.1978, 0.3413], ["Si", 0.1964, 0.6381, 0.9585], ["Si", 0.9801, 0.4355, 0.2149], ["O", 0.1783, 0.9314, 0.7359], ["Y", 0.197, 0.7851, 0.4319], ["Si", 0.8059, 0.7668, 0.0335], ["O", 0.8515, 0.4461, 0.4834], ["Si", 0.9694, 0.7034, 0.8663], ["O", 0.2728, 0.9534, 0.494], ["O", 0.2017, 0.58, 0.4372], ["O", 0.4268, 0.1621, 0.055], ["Y", 0.0801, 0.1888, 0.3373], ["O", 0.5959, 0.1859, 0.6382], ["N", 0.6637, 0.9932, 0.2564], ["O", 0.2493, 0.7445, 0.6457], ["Si", 0.5851, 0.0273, 0.3614], ["Si", 0.4994, 0.6123, 0.0956], ["O", 0.9919, 0.2569, 0.7071], ["O", 0.8352, 0.6922, 0.1538], ["Si", 0.6113, 0.7145, 0.8889], ["O", 0.5163, 0.6415, 0.9566], ["O", 0.1778, 0.7005, 0.2628], ["O", 0.1905, 0.7372, 0.0338], ["Si", 0.3137, 0.1852, 0.8135], ["Si", 0.1023, 0.0547, 0.0869], ["Y", 0.0271, 0.7802, 0.1639], ["Si", 0.0752, 0.4798, 0.97], ["Si", 0.9892, 0.962, 0.3031], ["Si", 0.3035, 0.2234, 0.0545], ["O", 0.6576, 0.395, 0.3845], ["O", 0.8073, 0.1569, 0.7869], ["O", 0.0699, 0.7707, 0.792], ["O", 0.7427, 0.5886, 0.353], ["Si", 0.1454, 0.8211, 0.686], ["O", 0.9947, 0.0294, 0.4182], ["N", 0.7254, 0.8703, 0.0699], ["Si", 0.7169, 0.6662, 0.2392], ["N", 0.6795, 0.779, 0.2903], ["N", 0.8877, 0.8914, 0.2417], ["O", 0.4207, 0.6971, 0.1492], ["O", 0.0788, 0.4108, 0.8547], ["Si", 0.1187, 0.2433, 0.651], ["O", 0.1328, 0.9305, 0.0791], ["O", 0.1993, 0.1656, 0.7313], ["O", 0.0395, 0.544, 0.2597], ["O", 0.3897, 0.1773, 0.5289], ["Y", 0.3272, 0.4836, 0.536], ["O", 0.7318, 0.0214, 0.6446], ["O", 0.8151, 0.201, 0.5667], ["Y", 0.0982, 0.0158, 0.5786], ["O", 0.5254, 0.9233, 0.4579], ["O", 0.3995, 0.5994, 0.6418], ["O", 0.2045, 0.1418, 0.1072], ["O", 0.9517, 0.006, 0.7274], ["O", 0.0383, 0.3366, 0.2741], ["O", 0.7715, 0.9619, 0.8646]]}, "run_times": ["r²SCAN and HSE06 on the channel's crystal in our DFT code (4 atoms): 11 s on 16 vCPUs (Intel Xeon).", "melt, quench and vibrations of the glass with PET-MAD, 6 runs (112 atoms): 1,981 to 2,638 s each on 4 vCPUs (AMD EPYC).", "r²SCAN relaxation of the glass in our DFT code, 6 runs (112 atoms): 280 to 476 s each on 16 vCPUs (Intel Xeon).", "levels of the glass in our DFT code, once with HSE06 and twice with dielectric-dependent PBE0, 6 runs (112 atoms): 243 to 401 s each on 16 vCPUs (Intel Xeon).", "melt and quench of the insulator on the channel with PET-MAD, 10 runs (303 atoms): 798 to 1,697 s each on 16 vCPUs (AMD EPYC, Intel Xeon).", "r²SCAN relaxation of the stack in our DFT code, 10 runs (393 atoms): 479 to 1,305 s each on 16 vCPUs (Intel Xeon)."]}